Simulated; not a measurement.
{"formula": "La2PdPt4Ge3", "space_group": "P-4m2", "property": "plasma frequency and Fermi velocity", "method": {"name": "r²SCAN", "program": "The DFT code and BoltzTraP2 26.3.1", "known_error": "In our tests on 28 metals, its plasma frequencies missed the measured ones by 13% in the median and were mostly too high, most of all in the magnets Fe and FeSn, at 1.7 and 2.6 times the measured."}, "notes": ["BoltzTraP2 interpolated the bands from 660 irreducible k-points. The sums over the Fermi surface are at 300 K, without spin–orbit coupling. The plasma frequency is Drude's, unscreened. All electrons are taken to have one mean free path λ, which isn't calculated. Correlations that make electrons heavier are left out."], "structure": {"cell": {"a": 4.319, "c": 10.498}, "sites": [["La", "2g", 0, 0.5, 0.2405], ["Pd", "1a", 0, 0, 0], ["Pt", "1c", 0.5, 0.5, 0.5], ["Pt", "1d", 0, 0, 0.5], ["Pt", "2g", 0, 0.5, 0.8559], ["Ge", "1b", 0.5, 0.5, 0], ["Ge", "2g", 0, 0.5, 0.6252]], "relaxed_in": "r²SCAN", "starting_structure": "a calculated one from the Alexandria database"}, "values": {"plasma_frequency_eV": 4.17, "rms_fermi_velocity_1e5_m_per_s": 4.79, "resistivity_times_mean_free_path_1e-16_ohm_m2": 14.6, "lowest_plasma_frequency_eV": 2.63, "highest_plasma_frequency_eV": 4.76, "resistivity_times_mean_free_path_along_best_axis_1e-16_ohm_m2": 11.2, "resistivity_times_mean_free_path_along_worst_axis_1e-16_ohm_m2": 37.4}, "ground_state": {"method": "r²SCAN", "program": "dft", "energy_above_hull_meV_per_atom": 53, "magnetic_order": "none"}, "notes_on_the_results": {"notes": ["The plasma frequency is 4.76 eV in the ab plane and 2.63 along c, with a root mean square of 4.17. On their own k-mesh, these sums have 0.57 states per eV and atom at the Fermi level.", "The resistivity times λ is 11.2 × 10⁻¹⁶ Ω m² in the ab plane and 37.4 along c, with a harmonic mean of 14.6."]}, "run_times": {"this_property": ["r²SCAN single point with band energies (10 atoms, 256 k-points, bands at 50 k-points): 28 s on 4 vCPUs (AMD EPYC).", "r²SCAN single point with band energies, 6 runs (10 atoms, 256 k-points): from 11 s (bands at 115 k-points) to 41 s (bands at 320 k-points) on 16 vCPUs (AMD EPYC), summing to 3.0 min.", "BoltzTraP2, band interpolation and Boltzmann transport, 4 runs (10 atoms, 7 bands): from 3 s (50 irreducible k-points) to 6 s (660 irreducible k-points) on 4 vCPUs (AMD EPYC), summing to 15 s.", "Together these used 50 vCPU-minutes."]}}